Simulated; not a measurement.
{"formula": "BiCu2Se3", "space_group": "C2/m", "property": "orbital make-up of the electronic states", "method": {"name": "r²SCAN+rVV10, with Löwdin's projections of the states", "program": "our DFT code", "known_error": "In our tests on 61 crystals, our DFT code and VASP agreed within 0.05 eV on a centre and 1 point on a share nine times in ten, but another choice of orbitals often changes a share by 10 to 60% of itself, and typically moves a centre by 0.1 eV, or by 0.3 for an early metal's d and 0.7 for a metal's p."}, "notes": ["Our DFT code projects the states on free atoms' orbitals, made orthogonal by Löwdin's method, and our own script averages over energy, so counts and shares are approximate.", "A shell's centre is the mean energy of the middle 80% of its filled states, over all its element's atoms, and its marks are the means around their 10% and 90% points. Its count includes its share of the bonds, so a formally empty shell has one too.", "Energies are from the Fermi level, and states are counted down to −12 eV, or −17 for Bi 6s, Bi 6p and Se 4p. A shell may have gaps between its marks, so its centre is a mean and needn't be a level. Weight in a distant band can pull a mark far out, and the centre too.", "Densities of states are of both spins, and are converged to about 5%, except beside narrow peaks and in dips. Those at the Fermi level are averaged over about 0.1 eV, so beside a steep edge they take in its tail.", "The rest of the states lies in shells that aren't named, such as most elements' outer s, or in no orbital, as between the atoms. Most metals' empty p shells aren't projected on, so their neighbours' counts and shares take in part of that weight.", "These states are calculated without spin–orbit coupling, which would split Bi 6p and Se 4p."], "structure": {"cell": {"a": 22.09, "b": 3.947, "c": 6.632, "beta": 106.15}, "sites": [["Bi", "4i", 0.138, 0, 0.448], ["Cu", "4i", 0.2166, 0, 0.8946], ["Cu", "4i", 0.4499, 0, 0.3504], ["Se", "4i", 0.1009, 0, 0.8255], ["Se", "4i", 0.2557, 0, 0.2731], ["Se", "4i", 0.4508, 0, 0.7365]], "relaxed_in": "r²SCAN+rVV10", "starting_structure": "a calculated one from the Alexandria database"}, "values": {"filled_shells": {"Bi 6s": {"electrons_per_atom": 1.9, "centre_eV": -10.63, "lower_mark_eV": -14.1, "upper_mark_eV": -4.4}, "Bi 6p": {"electrons_per_atom": 2.4, "centre_eV": null, "lower_mark_eV": null, "upper_mark_eV": -1.3}, "Cu 3d": {"electrons_per_atom": 9.7, "centre_eV": -2.37, "lower_mark_eV": -3.8, "upper_mark_eV": -0.9}, "Se 4p": {"electrons_per_atom": 4.6, "centre_eV": -2.93, "lower_mark_eV": -5.2, "upper_mark_eV": -0.5}}, "states_at_the_fermi_level_per_eV_per_atom": 0.68, "mean_states_per_eV_per_atom_in_ranges_from_the_fermi_level": {"−1.5 to 0 eV": 0.93, "−0.3 to 0 eV": 0.8, "0 to 0.3 eV": 0.48, "0 to 1.5 eV": 0.11}, "shares_at_the_fermi_level_percent": {"Se 4p": 61, "Cu 3d": 31, "Bi 6p": 2, "Bi 6s": 2, "the rest": 4}, "states_at_the_fermi_level_per_eV_per_atom_of_its_element": {"Bi 6s": 0.062, "Bi 6p": 0.095, "Cu 3d": 0.64, "Se 4p": 0.83}}, "ground_state": {"method": "r²SCAN+rVV10", "program": "our DFT code", "energy_above_hull_meV_per_atom": 100, "magnetic_order": "none"}, "notes_on_the_results": {"notes": ["Part of Bi 6p lies far down, among the s bands, which pull its lower mark down to −10.7 eV, and can pull its centre too, which comes out at −4.13 eV, so neither is given as a value.", "Within 1.5 eV of the Fermi level the density of states, per eV and atom and averaged over about 0.1 eV, is highest (1.04) at the lower end of that range. Unaveraged, it is under 0.002, as in a gap or a very light band, from about +0.53 to +1.48 eV."]}, "run_times": {"this_property": ["Our DFT code, r²SCAN+rVV10 single point with density of states (12 atoms, 486 k-points, 3,179-point k-mesh for the density of states): 4.2 min on 16 vCPUs (Intel Xeon)."]}}